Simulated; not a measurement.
{"film": "amorphous In–Ga oxide (In:Ga = 1:2)", "defect": "one H in an oxygen vacancy", "method": "Plane-wave PAW DFT in VASP 6.6.1, with the potentials In_d, Ga_d_GW, Zn, O and H, at 450 eV, in a periodic amorphous cell of about 72 metal atoms, made self-consistent at the one k-point (¼, ¼, ¼). Each run begins with a rough one in PBEsol, which in a charged cell gives a BRMIX warning, as it starts from neutral atoms. Every run is a single point at a structure that r²SCAN relaxed in our DFT code, in a cell that a learned potential had quenched. A defect's structure is a minimum from a search about one site. It needn't be the lowest there, nor its charge the stable one. The cell has one defect for about 100 O, and a uniform background cancels any charge. Its O are matched to the perfect film's by the least movement, which also names any vacant site, and a distance from the defect is from the nearest of that site and its H. r²SCAN and LAK are meta-GGAs, and HSE06 is a screened hybrid. A shift is a core electron's binding energy, as XPS sees it, less its element's mean in the perfect cell. An initial-state shift has no hole, and is that of the depth of r²SCAN's 1s level, for the metals too. A shift with the hole comes from the cost in total energy of taking an electron from one atom's O 1s, In 3d, Ga 2p or Zn 2p shell and out of the cell, while the valence electrons relax, without spin, and the atoms and the other core electrons are held. That cost less the 1s level's depth is set against its mean over eight O, or two atoms of that metal, drawn at random from the perfect cell, and the difference is added to the initial-state shift. A defect's cell is aligned with the perfect one on the levels of the half of the atoms that lie furthest from the defect. The atoms described are any hydroxyl's O, the nearest metal to any H on metal and, where electrons are trapped, the nearby metal or pair of metals whose spheres gain most s electrons in r²SCAN. Beside an H, those must also match the metals that hold the electrons in our DFT code. If that leaves no O or no metal, the most changed one is added, which is that within 4 Å whose 1s level the defect moves most, up or down. In, Ga and Zn count as bonded to O within 2.65, 2.35 and 2.5 Å, and to H within 2.45, 2.2 and 2.25, and H to O within 1.3.", "film's_making": "The film is modelled by 8 cubic, periodic and stoichiometric cells of 180 atoms, with no surface and no hydrogen of their own. A learned potential cooled each from a melt, at 10 K/ps from 1,900 to 700 K, at no pressure. r²SCAN relaxed the cells to zero pressure, though a cube keeps a shear stress of about 1 GPa, and aged them: it put a vacancy (neutral, and +2) or a proton at each O, or a hydride beside each metal atom, relaxed, undid that and relaxed again, and kept any form that was over 0.04 eV lower with no O–O or metal–metal bond. A wider search can still find lower ones. A sputtered or ALD film isn't made so, and its structure may differ.", "known_errors": "An initial-state shift can have the wrong sign beside a defect: in our first 450 or so defects, r²SCAN's hole added 0.4 to 1.0 eV at a hydroxyl, and took 0.3 to 1.0 eV from a metal with trapped electrons, 0.2 ± 0.1 from a hydride's metal and 0.1 ± 0.2 from an O beside a vacancy. Beside a charged defect that was alone, with no free carriers, the shifts would be roughly 0.2 eV higher for each positive charge and lower for each negative one, which can be 100% of them, and that isn't added. The few drawn atoms leave the zero of the shifts with a hole unsure by about 0.04 eV, or 8% of a shift of 0.5 eV. In five defects' cells, a cutoff of 600 eV or four k-points moved r²SCAN's shifts by at most 0.01 eV, or 2% of their mean size. Between gases, such shifts were within about 5% of those of PySCF with all electrons, though each metal had only two or three gases. No larger cell was tried, and no second code has repeated a film.", "lab_check": "Against hydroxyls' measured O 1s shifts in eight crystalline hydroxides and oxyhydroxides, r²SCAN's were 14% (0.16 eV) off on average, mostly too small, which passes our bar of 25%. LAK's and HSE06's were 12% off. In amorphous InGaZnO₄, ZnGa₂O₄ and ZnAl₂O₄, seven separations of O 1s from a metal's line, less the same in that metal's own oxide, were 92% (0.23 eV) off in r²SCAN, which misses that bar, though the sources themselves scatter by 0.1 to 0.3 eV. The shifts of metal–metal bonds in GaSe and InSe had the right sign and were 33% too small, but are too few for a test. No shift at a vacancy or a hydride was checked.", "series": "XPS shifts: single H atoms in oxygen vacancies in amorphous In–Ga oxide (In:Ga = 1:2)", "cell": {"name": "cell 4, site 116", "atoms_with_no_defect": "In24 Ga48 O108", "side_Å": 13.1, "film's_density_g/cm³": 5.82}, "charge": "−1", "hydrogen_is": "H on metal", "metals_about_the_vacant_site_in_the_perfect_film": "InGa2", "atoms_within_4_Å_of_the_defect_or_described_below,_by_their_numbers_in_this_cell,_xyz_in_Å": "the vacant site: 0.30 -0.70 0.01; H 179: 0.00 0.00 0.00; Ga 69: 1.39 0.65 0.33; In 22: -0.32 -0.96 -1.93; Ga 24: 0.73 -1.67 2.21; O 136: 1.97 -0.34 1.87; O 79: 0.16 -3.05 1.10; O 175: 1.09 2.35 0.91; O 127: 2.83 0.44 -0.83; O 109: 0.73 0.80 -2.69; In 18: 0.72 -3.46 -0.95; O 167: -0.89 -1.14 2.84; O 91: -2.30 -0.22 -2.08; O 102: -2.33 -2.37 -0.13; O 151: -0.96 2.74 -1.32; O 95: 3.02 -2.51 0.12; O 162: -1.81 2.72 1.42; Ga 31: 3.63 -1.27 -1.18; O 170: 2.51 -1.34 -2.79; Ga 48: -0.36 3.59 0.38; In 3: -1.87 -3.04 1.78; Ga 30: -0.10 2.42 -2.98; In 23: -3.76 -1.08 -0.83", "about_this_form": ["In r²SCAN this form's highest filled level lies over the conduction edge or within 0.3 eV of it, so in a larger cell the band may take its electrons.", "Its H is bonded as at charge +1, and metals nearby trap the two further electrons. Except in Ga-rich films with no In, such forms nearly always lie over their site's form at +1 in HSE06, even with the Fermi level at the conduction edge."], "atoms": [{"line": "O 1s of atom 136", "is": "the most changed O within 4 Å", "neighbours_(and_how_many_O_each_metal_has)": "Ga at 1.84 Å (4 O), Ga at 1.92 Å (3 O), In at 2.11 Å (5 O)", "from_the_defect_Å": 2.52, "in_the_perfect_film": "Ga at 1.91 Å (4 O), Ga at 1.91 Å (5 O), In at 2.12 Å (6 O), In at 2.58 Å (6 O)", "moved_from_there_Å": 0.16, "initial-state_shift_in_r²SCAN_eV": 0.58, "of_which_the_change_from_the_perfect_film_eV": 0.47, "shift_with_the_hole_eV": {"r²SCAN": 0.56, "LAK": 0.57, "HSE06": 0.56}}, {"line": "Ga 2p of atom 69", "is": "the nearest metal to an H on metal", "neighbours": "O at 1.82, 1.86 and 1.92 Å; H at 1.57 Å; nearest metal Ga at 3.06 Å", "from_the_defect_Å": 1.57, "in_the_perfect_film": "O at 1.81, 1.84, 1.86 and 1.91 Å; nearest metal Ga at 2.78 Å", "moved_from_there_Å": 0.16, "initial-state_shift_in_r²SCAN_eV": 0.05, "of_which_the_change_from_the_perfect_film_eV": 0.16, "shift_with_the_hole_eV": {"r²SCAN": -0.2, "LAK": -0.21, "HSE06": -0.23}}, {"line": "In 3d of atom 22", "is": "a metal with a share of the trapped electrons", "neighbours": "O at 2.12, 2.19 and 2.28 Å; H at 2.18 Å; nearest metal In at 2.87 Å", "from_the_defect_Å": 2.06, "in_the_perfect_film": "O at 2.05, 2.09, 2.14, 2.25 and 2.25 Å; nearest metal Ga at 3.04 Å", "moved_from_there_Å": 0.22, "s_electrons_gained_in_r²SCAN": 0.21, "initial-state_shift_in_r²SCAN_eV": 0.03, "of_which_the_change_from_the_perfect_film_eV": -0.2, "shift_with_the_hole_eV": {"r²SCAN": -0.69, "LAK": -0.69, "HSE06": -0.75}}, {"line": "In 3d of atom 18", "is": "a metal with a share of the trapped electrons", "neighbours": "O at 2.16, 2.20, 2.22 and 2.22 Å; nearest metal In at 2.87 Å", "from_the_defect_Å": 2.96, "in_the_perfect_film": "O at 2.09, 2.11, 2.14, 2.17 and 2.29 Å; nearest metal In at 3.16 Å", "moved_from_there_Å": 0.43, "s_electrons_gained_in_r²SCAN": 0.08, "initial-state_shift_in_r²SCAN_eV": 0.08, "of_which_the_change_from_the_perfect_film_eV": -0.46, "shift_with_the_hole_eV": {"r²SCAN": -0.5, "LAK": -0.52, "HSE06": -0.55}}], "other_atoms_within_4_Å": {"columns": "the atom (and its neighbours), its distance from the defect in Å, its initial-state shift in r²SCAN, and the change in that from the perfect film, in eV", "rows": ["Ga 24 (4 O, was 5 O) 2.44 -0.03 0.03", "O 79 (In3Ga) 2.60 -0.07 -0.10", "O 175 (Ga3) 2.74 -0.25 -0.11", "O 127 (Ga3) 2.90 -0.19 -0.25", "O 109 (InGa2) 2.90 -0.19 -0.21", "O 167 (In2Ga) 3.10 -0.45 -0.19", "O 91 (In2Ga) 3.10 -0.25 -0.16", "O 102 (In3) 3.11 -0.63 -0.10", "O 151 (Ga3) 3.19 0.16 -0.05", "O 95 (InGa2, was In2Ga2) 3.27 0.21 -0.35", "O 162 (Ga3) 3.56 -0.28 -0.02", "Ga 31 (5 O) 3.59 0.22 -0.01", "O 170 (Ga3) 3.62 0.30 -0.25", "Ga 48 (6 O) 3.63 0.03 -0.03", "In 3 (6 O, was 5 O) 3.65 -0.13 -0.06", "Ga 30 (4 O) 3.84 -0.14 -0.03", "In 23 (6 O) 4.00 -0.35 0.08"]}, "initial-state_shifts_in_r²SCAN_of_the_cell's_107_O": {"mean_change_from_the_perfect_film_of_the_12_within_4_Å_eV": -0.11, "greatest_eV": {"here": 0.89, "at_the_same_sites_in_the_perfect_film": 0.87}, "number_over_+0.8_eV": {"here": 2, "at_the_same_sites_in_the_perfect_film": 2}}, "rough_addition_to_the_shifts_beside_the_defect_if_it_were_alone,_with_no_background_or_free_carriers,_as_a_point_charge_in_the_film's_calculated_static_permittivity_eV": -0.2, "mean_seconds_for_one_hole_on_16_vCPUs,_with_the_last_two_starting_from_r²SCAN's_orbitals": {"the start in PBEsol": 270, "r²SCAN": 462, "LAK": 610, "HSE06": 2884}, "run_times": ["r²SCAN ground state, with core levels and field gradients, in VASP, 2 runs (180 atoms): 694 to 738 s each on 16 vCPUs (AMD EPYC, Intel Xeon).", "single points with a core hole in r²SCAN, then LAK, then HSE06, in VASP, 4 runs (180 atoms): 3,652 to 4,985 s each on 16 vCPUs (AMD EPYC, Intel Xeon).", "LAK ground state, with core levels and field gradients, in VASP (180 atoms): 970 s on 16 vCPUs (AMD EPYC).", "HSE06 ground state, with core levels and field gradients, in VASP (180 atoms): 4,473 s on 16 vCPUs (AMD EPYC)."]}